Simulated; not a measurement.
{"formula": "SrSe", "space_group": "Fm-3m", "property": "the elastic constants, and the bulk, shear and Young's moduli, in HSE06+D3", "method": {"name": "small strains in HSE06, starting from the crystal as relaxed in HSE06+D3", "program": "dft", "run_in": "HSE06+D3", "as_run": ["The DFT code strained the relaxed crystal in HSE06+D3. Its stresses are corrected for a coarse k-mesh by runs of r²SCAN+rVV10."], "in_general": "The crystal is relaxed in HSE06, with D3 dispersion if its ground state is in HSE06+D3 or has layers, chains or molecules, and strained slightly along each independent direction, in its magnetic order. Each cell's atoms are relaxed on a coarse k-mesh, and r²SCAN's change of stress on a fine one corrects for that, except in magnetic, correlated or nearly gapless insulators. The moduli are Hill's means at 0 K. The DFT code relaxes the crystal and each strained cell's atoms, and gives the stresses. Our own scripts combine them and fit the constants."}, "notes": ["The DFT code strained the relaxed crystal in HSE06+D3. Its stresses are corrected for a coarse k-mesh by runs of r²SCAN+rVV10."], "values": {"bulk_modulus_in_HSE06+D3_in_GPa": 49, "shear_modulus_in_HSE06+D3_in_GPa": 32, "Young's_modulus_in_HSE06+D3_in_GPa": 79}, "structure": {"cell": {"a": 6.161}, "sites": [["Sr", "4a", 0, 0, 0], ["Se", "4b", 0.5, 0.5, 0.5]], "relaxed_in": "HSE06+D3", "starting_structure": "a measured one from the Crystallography Open Database"}, "notes_on_the_results": {"notes": ["Elastic constants in GPa (atoms relaxed under strains of about 1%): C₁₁ = 121, C₁₂ = 13.1, C₄₄ = 22.5.", "A polycrystal, by Hill's mean: bulk modulus 49.2 GPa, shear modulus 32.2 GPa, Young's modulus 79.3 GPa, Poisson's ratio 0.23.", "Held at the hybrid's lattice and not its own, and with its atoms relaxed, r²SCAN+rVV10 gives a bulk modulus of 55.1 GPa and a shear modulus of 33.4 GPa."]}, "run_times": {"this_calculation": ["r²SCAN+rVV10 relaxation in a fixed cell for the elastic constants, 3 runs (2 atoms, 7×7×7 k-mesh, 1 step): 3 to 21 s each on 4 vCPUs, summing to 29 s.", "HSE06+D3 relaxation in a fixed cell for the elastic constants, 2 runs (2 atoms, 5×5×5 k-mesh, 1 step): 13 to 30 s each on 16 vCPUs (Intel Xeon).", "r²SCAN+rVV10 single point for the elastic constants, 4 runs (2 atoms): from 2 s (5×5×5 k-mesh) to 4 s (7×7×7 k-mesh) on 4 vCPUs (Intel Xeon), summing to 12 s.", "Together these used 14 vCPU-minutes."]}}